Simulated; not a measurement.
{"formula": "Ir2FeSi", "space_group": "P4/mmm", "property": "Mössbauer parameters", "of": {"nucleus": "193Ir"}, "method": {"name": "r²SCAN", "program": "dft", "known_error": "These runs use the DFT code's usual PAW data, as the ground state did."}, "notes": ["The hyperfine field rests on the calculated magnetic order, leaves out its orbital and dipolar parts, which can be as large, and isn't given as a value. It has hardly been tested at this nucleus, and may be several times off.", "Spin–orbit coupling is left out, which can move the gradients at and beside Ir. In our tests it moved some heavy elements' by next to nothing, and Bi's in Bi₂Se₃ by over half.", "The gradients are those of the magnetic state, whose order, uneven filling of the orbitals or slight distortion can give a site a gradient or an asymmetry that the structure's symmetry forbids.", "The remaining notes are on the crystal's structure and ground state.", "r²SCAN puts the magnetic metals Cr, Fe and Co too low in energy beside many of their compounds, so one that has been made can seem unstable, most of all where that element is among its competing phases.", "r²SCAN can give a metal moments that are too large, or that the real one lacks, and can choose the wrong order."], "structure": {"cell": {"a": 2.826, "c": 6.644}, "sites": [["Ir", "2g", 0, 0, 0.2809], ["Fe", "1c", 0.5, 0.5, 0], ["Si", "1d", 0.5, 0.5, 0.5]], "relaxed_in": "r²SCAN", "starting_structure": "a calculated one from the Alexandria database"}, "values": {"sites": {"Ir": {"isomer_shift_mm_per_s": -0.21, "quadrupole_splitting_mm_per_s": 1.08, "Vzz_1e21_V_per_m2": 6.99, "asymmetry": 0, "Vzz_axis": "along c", "contact_hyperfine_field_T": null}}}, "ground_state": {"method": "r²SCAN", "program": "dft", "energy_above_hull_meV_per_atom": 77, "magnetic_order": "antiferromagnetic"}, "notes_on_the_results": {"notes": ["The parameters are for atoms at rest. Velocities are for the γ ray of 73 keV. The splitting has the sign of eQVzz, for the ground level's tabulated quadrupole moment Q of +751 mb (Stone, IAEA, INDC(NDS)-0833, 2021).", "At Ir the calculation gives a contact hyperfine field of size 70.3 T.", "By Löwdin's projections in the DFT code, Ir's d orbitals hold 8.16 electrons, and dxy + dx²−y² − (dxz + dyz)/2 − dz² is −0.09, with z along the axis of Vzz. These counts move charge from anions to cations, so they compare only between sites with like neighbours, and to about 0.03 electron. A positive imbalance makes Vzz more positive, but uneven p orbitals, which aren't counted, often outweigh it.", "The isomer shift is against Ir metal, from the density at the nucleus by a straight line that is fitted to the measured shifts of 7 sites. So few sites make the known error itself unsure, and five of them are complex ions, which we calculated in salts of our own choice."]}, "run_times": {"this_property": ["r²SCAN single point with electric field gradients (8 atoms, 3,600 k-points, spin-polarised): 25 s on 16 vCPUs (Intel Xeon).", "r²SCAN single point with electric field gradients on a coarser k-mesh as a check (8 atoms, 1,734 k-points, spin-polarised): 36 s on 4 vCPUs (Intel Xeon).", "r²SCAN single point (8 atoms, 900 k-points, spin-polarised): 54 s on 4 vCPUs (Intel Xeon).", "Together these used 13 vCPU-minutes."]}}